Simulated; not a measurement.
{"formula": "EuAu2In4", "space_group": "Pnma", "property": "Mössbauer parameters", "of": {"nucleus": "197Au"}, "method": {"name": "r²SCAN", "program": "dft", "known_error": "Those of linear gold(I) were 11 to 38% too small, and those of square-planar gold(III) up to 1.9 mm/s off, most of all where the measured one is near zero. These runs use the DFT code's usual PAW data, as the ground state did."}, "notes": ["The hyperfine field rests on the calculated magnetic order, leaves out its orbital and dipolar parts, which can be as large, and isn't given as a value. It has hardly been tested at this nucleus, and may be several times off.", "Spin–orbit coupling is left out, which can move the gradients at and beside Eu, Au and In. In our tests it moved some heavy elements' by next to nothing, and Bi's in Bi₂Se₃ by over half.", "The gradients are those of the magnetic state, whose order, uneven filling of the orbitals or slight distortion can give a site a gradient or an asymmetry that the structure's symmetry forbids.", "The line was fitted to shifts from −1.47 to +2.45 mm/s, so one outside that range may be further off.", "The remaining notes are on the crystal's structure and ground state.", "r²SCAN puts Eu's filled 4f levels too high, which narrows the gap of a compound of divalent Eu or closes it, and its volume can be 5% too small.", "r²SCAN can choose the wrong magnetic order in a metal."], "caution": "Some of these results are doubtful; see the notes after them.", "structure": {"cell": {"a": 18.598, "b": 4.641, "c": 7.574}, "sites": [["Eu", "4c", 0.1429, 0.25, 0.033], ["Au", "4c", 0.2168, 0.25, 0.5396], ["Au", "4c", 0.4611, 0.25, 0.748], ["In", "4c", 0.0658, 0.25, 0.4827], ["In", "4c", 0.3114, 0.25, 0.2413], ["In", "4c", 0.3141, 0.25, 0.8338], ["In", "4c", 0.4649, 0.25, 0.3628]], "relaxed_in": "r²SCAN", "starting_structure": "a measured one from the Crystallography Open Database"}, "values": {"sites": {"Au1": {"isomer_shift_mm_per_s": null, "quadrupole_splitting_mm_per_s": -0.58, "Vzz_1e21_V_per_m2": -5.06, "asymmetry": 0.71, "Vzz_axis": "along b", "contact_hyperfine_field_T": null}, "Au2": {"isomer_shift_mm_per_s": null, "quadrupole_splitting_mm_per_s": -0.58, "Vzz_1e21_V_per_m2": -4.95, "asymmetry": 0.79, "Vzz_axis": "at 22° to its shortest bond (to In)", "contact_hyperfine_field_T": null}}}, "ground_state": {"method": "r²SCAN", "program": "dft", "energy_above_hull_meV_per_atom": 0, "magnetic_order": "antiferromagnetic", "kind_of_order_is_decided_in_this_method": false}, "notes_on_the_results": {"notes": ["The parameters are for atoms at rest. Velocities are for the γ ray of 77.3 keV. The splitting has the sign of eQVzz, for the ground level's tabulated quadrupole moment Q of +547 mb (Stone, IAEA, INDC(NDS)-0833, 2021). A site's number counts its element's sites in the structure's order.", "At Au1 the isomer shift comes out as +3.13 mm/s.", "At Au1, a coarser mesh of k-points changes the quadrupole splitting by 0.09 mm/s.", "At Au1 the calculation gives a contact hyperfine field of size 5.8 T.", "At Au2 the isomer shift comes out as +3.29 mm/s.", "At Au2, a coarser mesh of k-points changes the quadrupole splitting by 0.06 mm/s.", "At Au2 the calculation gives a contact hyperfine field of size 1.9 T.", "By Löwdin's projections in the DFT code, Au1's d orbitals hold 9.59 electrons, and dxy + dx²−y² − (dxz + dyz)/2 − dz² is +0.02, with z along the axis of Vzz; Au2's d orbitals hold 9.59 electrons, and dxy + dx²−y² − (dxz + dyz)/2 − dz² is −0.01, with z along the axis of Vzz. These counts move charge from anions to cations, so they compare only between sites with like neighbours, and to about 0.03 electron. A positive imbalance makes Vzz more positive, but uneven p orbitals, which aren't counted, often outweigh it.", "The isomer shift is against a source in Pt, from the density at the nucleus by a straight line that is fitted to the measured shifts of 12 sites. It misses those by nearly a fifth of their range, so the shift isn't given as a value.", "The remaining notes are on the crystal's structure and ground state.", "The magnetic order is undecided, since the lowest states are too close to rank with confidence."]}, "run_times": {"this_property": ["r²SCAN single point with electric field gradients (56 atoms, 80 k-points, spin-polarised): 5.4 min on 60 vCPUs (Intel Xeon).", "r²SCAN single point with electric field gradients on a coarser k-mesh as a check (56 atoms, 50 k-points, spin-polarised): 5.7 min on 16 vCPUs (Intel Xeon).", "r²SCAN single point (56 atoms, 80 k-points, spin-polarised): 7.0 min on 32 vCPUs (AMD EPYC).", "Together these used 11 vCPU-hours."]}}